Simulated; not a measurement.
{"formula": "Rb2CuCdF6", "space_group": "Cmmm", "property": "electric field gradients and quadrupole couplings", "method": {"name": "r²SCAN+U (U = 3 eV on Cu)", "program": "dft", "known_error": "In our tests on 74 crystals, none a known magnet or with a U, 83 quadrupole couplings lay typically 10% from the measured ones, but small ones can be far off, and in four salts with nearly degenerate d orbitals Fe's Mössbauer splittings were mostly 1.6 to 3 times too large."}, "notes": ["The gradients are for atoms at rest. Vzz is the tensor's principal value of largest size. A coupling is the size of eQVzz/h, for the isotope's tabulated quadrupole moment Q (Stone, IAEA, INDC(NDS)-0833, 2021). A site's number counts its element's sites in the structure's order.", "The gradients are those of the magnetic state, whose order, uneven filling of the orbitals or slight distortion can give a site a gradient or an asymmetry that the structure's symmetry forbids. Where it makes a site's atoms differ, the largest is given. An NQR line leaves out the hyperfine field of that order, which would split it.", "The remaining notes are on the crystal's structure and ground state.", "In our tests on five chlorides and bromides, the gap in r²SCAN with a U was up to 1.5 eV too narrow. We have tested no fluoride, whose gap may be several eV too narrow.", "r²SCAN+U can choose the wrong magnetic order, or give one to a crystal that really has none.", "With a U, an order of the d orbitals can distort a crystal far more than it really does."], "caution": "The crystal's structure or ground state is in some doubt; see the notes after the results.", "values": {"sites": {"Rb": {"Vzz_1e21_V_per_m2": -2.74, "asymmetry": 0.59, "isotope": "87Rb", "quadrupole_coupling_size_MHz": 8.85, "highest_NQR_line_MHz": 4.68}, "Cu": {"Vzz_1e21_V_per_m2": 28.4, "asymmetry": 0.23, "Vzz_axis": "along a (towards a neighbouring F)", "isotope": "63Cu", "quadrupole_coupling_size_MHz": 151, "highest_NQR_line_MHz": 76.3}, "Cd": {"Vzz_1e21_V_per_m2": 4.79, "asymmetry": 0.09}, "F1": {"Vzz_1e21_V_per_m2": 8.7, "asymmetry": 0.02}, "F2": {"Vzz_1e21_V_per_m2": 7.92, "asymmetry": 0.04}, "F3": {"Vzz_1e21_V_per_m2": 11.7, "asymmetry": 0.01}, "F4": {"Vzz_1e21_V_per_m2": 9.35, "asymmetry": 0.02}}}, "structure": {"cell": {"a": 8.288, "b": 8.527, "c": 4.355}, "sites": [["Rb", "4e", 0.25, 0.25, 0], ["Cu", "2c", 0.5, 0, 0.5], ["Cd", "2d", 0, 0, 0.5], ["F", "2a", 0, 0, 0], ["F", "2b", 0.5, 0, 0], ["F", "4h", 0.2709, 0, 0.5], ["F", "4j", 0, 0.2572, 0.5]], "relaxed_in": "r²SCAN+U (U = 3 eV on Cu)", "starting_structure": "a calculated one, made by putting other elements into a structure from the Materials Project or the Crystallography Open Database and relaxing it with the learned potential PET-OMat"}, "ground_state": {"method": "r²SCAN+U", "program": "dft", "energy_above_hull_meV_per_atom": 14, "magnetic_order": "antiferromagnetic"}, "notes_on_the_results": {"notes": ["By Löwdin's projections, Cu's d orbitals hold 9.14 electrons, and dxy + dx²−y² − (dxz + dyz)/2 − dz² is +0.80, with z along the axis of Vzz. These counts move charge from anions to cations, so they compare only between sites with like neighbours, and to about 0.03 electron. A positive imbalance makes Vzz more positive, but uneven p orbitals, which aren't counted, often outweigh it.", "The remaining notes are on the crystal's structure and ground state.", "The crystal's relaxation began in space group P4/mmm with 10 atoms in the primitive cell, and didn't keep that symmetry.", "The electrons with a U may settle in several states, and this is the lowest that a search found in this cell."]}, "run_times": {"this_property": ["r²SCAN+U single point with electric field gradients (20 atoms, 5×5×5 k-mesh, spin-polarised): 8 s on 16 vCPUs (AMD EPYC).", "r²SCAN+U single point (20 atoms, 5×5×5 k-mesh, spin-polarised): 17 s on 16 vCPUs (Intel Xeon).", "Together these used 6.7 vCPU-minutes."]}}